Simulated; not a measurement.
{"formula": "C6H5N5", "space_group": "P-1", "property": "spin–orbit splittings at the band edges", "method": {"name": "r²SCAN with spin–orbit coupling", "program": "dft", "known_error": "In our tests on 11 semiconductors with no atom heavier than tellurium, r²SCAN's split-off energies were typically 5% under the measured ones (in Carrier and Wei, arXiv:cond-mat/0403409), while its gaps are usually too narrow, and its spin splittings have had only one test against measurement (Sakano et al., arXiv:1205.3005)."}, "notes": ["The bands, and so the gap, were made self-consistent with spin–orbit coupling, with no atom moved.", "The crystal has an inversion, which with time reversal keeps every level twofold, so no band's spins are split.", "Coordinates of k are in the reciprocal axes of the conventional cell.", "The remaining notes are on the crystal's structure and ground state.", "In a crystal of molecules, the gap in r²SCAN+rVV10 was typically 35 to 45% narrower than by G₀W₀ in our tests."], "caution": "The crystal's structure or ground state is in some doubt; see the notes after the results.", "values": {"r²SCAN_gap_without_the_coupling_eV": 3.89, "r²SCAN_gap_with_the_coupling_eV": 3.89, "valence_top_at": "zone-boundary point k = (0.5, 0, 0)", "conduction_bottom_at": "Γ", "valence_spin_splitting_meV": 0, "valence_spin_splitting_coefficient_α_eV_Å": 0, "conduction_spin_splitting_meV": 0, "conduction_spin_splitting_coefficient_α_eV_Å": 0}, "structure": {"cell": {"a": 5.365, "b": 7.664, "c": 8.555, "alpha": 69.6, "beta": 82.17, "gamma": 66.66}, "sites": [["C", "2i", 0.004, 0.1853, 0.1386], ["C", "2i", 0.2565, 0.3351, 0.1659], ["C", "2i", 0.3255, 0.2428, 0.906], ["C", "2i", 0.349, 0.1466, 0.6823], ["C", "2i", 0.3858, 0.6796, 0.2969], ["C", "2i", 0.4601, 0.7688, 0.3891], ["H", "2i", 0.081, 0.8905, 0.9113], ["H", "2i", 0.2374, 0.6099, 0.3434], ["H", "2i", 0.2779, 0.0739, 0.6192], ["H", "2i", 0.369, 0.7735, 0.5095], ["H", "2i", 0.4038, 0.4052, 0.1394], ["N", "2i", 0.0621, 0.7762, 0.7212], ["N", "2i", 0.0985, 0.3199, 0.2965], ["N", "2i", 0.2047, 0.2527, 0.0613], ["N", "2i", 0.2408, 0.1504, 0.832], ["N", "2i", 0.4925, 0.673, 0.1474]], "relaxed_in": "r²SCAN+rVV10", "starting_structure": "a measured one from the Crystallography Open Database"}, "ground_state": {"method": "r²SCAN+rVV10", "program": "dft", "energy_above_hull_meV_per_atom": 261, "magnetic_order": "none"}, "notes_on_the_results": {"notes": ["Without the coupling, neither edge is a threefold level that lies clear of the other bands, so no split-off energy is given.", "The remaining notes are on the crystal's structure and ground state.", "Its volume ends 8% smaller than in the measured structure from which it began. The calculation leaves out thermal and zero-point expansion.", "Learned potentials relaxed some other structures of this formula and put them higher, and DFT didn't calculate them, so one may still be lower."]}, "run_times": {"this_property": ["r²SCAN single point, 2 runs (32 atoms): 12 s (45 k-points) and 18 s (140 k-points) on 16 vCPUs.", "r²SCAN single point with band energies, 2 runs (32 atoms, 45 k-points): 12 s (bands at 155 k-points) and 21 s (bands at 59 k-points) on 16 vCPUs (Intel Xeon).", "r²SCAN+SOC single point with band energies (32 atoms, 45 k-points, with a search for the band edges over many further k-points): 25 s on 16 vCPUs (Intel Xeon).", "Together these used 23 vCPU-minutes."]}}